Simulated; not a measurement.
{"formula": "K3NaBr4", "space_group": "Cmmm", "property": "band gap", "method": {"name": "HSE06, without phonons or spin–orbit coupling, but for the values that name the coupling", "program": "dft"}, "notes": ["The change that spin–orbit coupling makes to the gap is from HSE06 made self-consistent with it."], "structure": {"cell": {"a": 9.059, "b": 12.775, "c": 4.511}, "sites": [["K", "2a", 0, 0, 0], ["K", "4f", 0.25, 0.25, 0.5], ["Na", "2b", 0.5, 0, 0], ["Br", "4h", 0.2673, 0, 0.5], ["Br", "4i", 0, 0.2599, 0]], "relaxed_in": "r²SCAN+rVV10", "starting_structure": "a calculated one from the Alexandria database"}, "values": {"band_gap_eV": 5.53, "gap_type": "direct", "valence_top_at": "Γ", "conduction_bottom_at": "Γ", "least_direct_gap_eV": 5.53, "band_gap_with_spin_orbit_eV": 5.35, "least_direct_gap_with_spin_orbit_eV": 5.35}, "ground_state": {"method": "r²SCAN+rVV10", "program": "dft", "energy_above_hull_meV_per_atom": 17, "band_gap_eV": 4.92, "magnetic_order": "none"}, "notes_on_the_results": {"on_the_method": {"known_error": "In our tests on ten ionic halides to which it gave 4 to 6 eV, HSE06 was 1.1 to 2.6 eV narrower than the measured band gap."}}, "run_times": {"this_property": ["HSE06 single point (8 atoms, 16 k-points): 7 s on 16 vCPUs (Intel Xeon).", "r²SCAN+SOC single point with band energies (8 atoms, 32 k-points, with a search for the band edges over many further k-points): 7 s on 16 vCPUs (Intel Xeon).", "HSE06+SOC single point (8 atoms, 16 k-points): 37 s on 16 vCPUs (Intel Xeon).", "r²SCAN single point, 2 runs (8 atoms): 4 s (32 k-points) and 10 s (128 k-points) on 4 vCPUs (AMD EPYC).", "r²SCAN single point with band energies, 2 runs (8 atoms, 32 k-points): 4 s (bands at 4 k-points) and 13 s (bands at 63 k-points) on 4 vCPUs (AMD EPYC).", "Together these used 16 vCPU-minutes."]}}